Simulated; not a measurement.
{"formula": "GdGa6", "space_group": "P4/nbm", "property": "Mössbauer parameters", "of": {"nucleus": "155Gd"}, "method": {"name": "r²SCAN", "program": "dft", "known_error": "In our tests its isomer shifts missed 17 measured ones by 0.02 mm/s on average, of a range of 0.7."}, "notes": ["The parameters are for atoms at rest. Velocities are for the γ ray of 86.5 keV. The coupling is eQVzz, for the ground level's tabulated quadrupole moment Q of +1270 mb (Stone, IAEA, INDC(NDS)-0833, 2021).", "The isomer shift is against a source in SmPd₃, from the density at the nucleus by a straight line that is fitted to the measured shifts of 17 sites. Thirteen of those sites are in closely related silicides, and none is in an oxide. In our tests on three metals, Vzz was 0.4 to 1.6 times the measured one.", "Spin–orbit coupling is left out, which can move the gradients at and beside Gd. In our tests it moved some heavy elements' by next to nothing, and Bi's in Bi₂Se₃ by over half.", "The gradients are those of the magnetic state, whose order, uneven filling of the orbitals or slight distortion can give a site a gradient or an asymmetry that the structure's symmetry forbids.", "The remaining notes are on the crystal's structure and ground state.", "r²SCAN can choose the wrong magnetic order in a metal."], "structure": {"origin_choice": 2, "cell": {"a": 5.948, "c": 7.541}, "sites": [["Gd", "2c", 0.75, 0.25, 0], ["Ga", "4g", 0.25, 0.25, 0.1612], ["Ga", "8m", 0.0591, 0.9409, 0.3488]], "relaxed_in": "r²SCAN", "starting_structure": "a calculated one from the Materials Project"}, "values": {"sites": {"Gd": {"isomer_shift_mm_per_s": 0.65, "quadrupole_coupling_mm_per_s": -1.55, "Vzz_1e21_V_per_m2": -3.52, "asymmetry": 0, "Vzz_axis": "along c"}}}, "ground_state": {"method": "r²SCAN", "program": "dft", "energy_above_hull_meV_per_atom": 0, "magnetic_order": "antiferromagnetic"}, "notes_on_the_results": {"notes": ["No hyperfine field is given, since in our tests at Eu and Gd its contact part was 3 to 8 times the whole measured field."]}, "run_times": {"this_property": ["r²SCAN single point with electric field gradients, 2 runs (14 atoms, spin-polarised): 96 s (720 k-points) and 3.0 min (360 k-points) on 16 vCPUs."]}}